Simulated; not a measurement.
{"title": "Diffusion of Ag through TaC, by Ta vacancies", "series": ["Ag in conducting carbides, on a metal's site", "Guests in TaC, on the Ta site"], "method": "Plane-wave PAW DFT in our DFT code, in a neutral periodic cell of the ideal crystal, of fixed size, at 0 K, with no zero-point energy or spin–orbit coupling. The learned potentials PET-MAD-S 1.6 and PET-OMat-S 1.0 proposed starting structures, and give none of the values. r²SCAN relaxed them with quicker settings: a 2×2×2 k-mesh, a smearing of 0.2 eV, coarser grids, larger cores for a host's late metals, and plane waves that fade out around 390 eV. r²SCAN's energies are single points at those structures, on a 5×5×5 mesh (interpolated from a coarser one) with that cutoff at 450 eV and a search for lower electronic and magnetic states, and are extrapolated from a smearing of 0.1 eV to none. PBEsol, RPBE and optB86b-vdW gave single points on the coarse mesh, with spin only where r²SCAN has moments and with those structures stretched to each one's own lattice, and take r²SCAN's correction for the mesh. HSE06 did likewise at r²SCAN's lattice, for r²SCAN's lowest form and highest saddle alone, though a hybrid on so coarse a mesh is unreliable in a conductor. Tantalum has 13 valence electrons.", "search": "As the barrier was high, each potential led a search of its own. In the one that is kept, the potential found 26 forms and tried 242 paths between them. Over both, r²SCAN made 41 relaxations, screened the saddles that could matter by single points, and made 27 climbing-image elastic bands, from bent starts. No saddle's vibrations were calculated. The search allows one vacancy, within 5.7 Å of the guest, and at most one host atom on a wrong site, so it leaves out clusters of vacancies. This is diffusion through the perfect lattice, while in a real film grain boundaries are often much faster.", "definitions": "The migration barrier is the highest saddle of the lowest path found on which the guest can travel without end, over the defect's lowest form. The pair has to travel as a whole, so the vacancy must also get round the guest, or leave it and come back. A binding energy is positive where the two attract. The activation energies are the highest saddle over the lone guest on its site, with and without the cost of making the vacancy, and hold at low temperature while few guests are paired. But where a vacancy costs less than the binding energy, most guests on these sites are paired in equilibrium, so the one with equilibrium vacancies counts from the pair, and equals the migration barrier. Clusters aren't allowed for. A guest that prefers another sort of site has to pay that difference too. A removed host atom goes to a reservoir at either of two limits. Each is where the host meets that pure element (body-centred cubic Ta; diamond) or, if that comes first, where the other element's vacancies cost nothing. Each method has its own limits, which are named as in r²SCAN. These are outer bounds, which ignore antisites, the host's other compounds and any that the guest would form. A relaxation volume is by how much the defect would swell a free crystal, and directions are on the conventional cell's three axes.", "known_errors": "Against measurements, the main method's activation energies with equilibrium vacancies, taken at a pure element's chemical potential or midway between the two and not at these records' narrower limits, were 51% off on average (2.25 eV, and at worst 101% too high, for Mo in MoSi₂) for 10 cases in TiC, ZrC, NbC, NiAl, MoSi₂, TiSi₂, CoSi₂ and TiN, and 9 were too high. That misses our mark for the values. The other functionals erred alike. The cell's size and the search's limits explain a part. The rest, which wasn't tested, is probably that real samples are off stoichiometry, and diffuse by clusters of defects or along boundaries. So diffusion in a real film may be many decades faster. The barrier wasn't checked apart from the other terms. In tests, a final mesh 1.6 times as dense moved 9 barriers by 0.01 eV on average (0.4% of their size, and 0.03 eV at most), and 21 vacancies' formation energies by 0.03 eV on average (1.4% of their size, and 0.13 eV at most). Cells of twice the size moved 14 barriers by 0.09 eV on average (3.0% of their size, and 0.39 eV at most), and 12 vacancies' formation energies by 0.07 eV on average (2.3% of their size, and 0.29 eV at most). VASP in our DFT code's place moved 7 barriers by 0.01 eV on average (0.3% of their size, and 0.02 eV at most), and 4 vacancies' formation energies by 0.01 eV on average (0.3% of their size, and 0.02 eV at most). The search can miss a lower path or form. Of 53 routes that a test searched again, twice as hard and with other potentials, 4 ended with a saddle or a resting form over 0.1 eV lower, and 2 with one that much higher, by up to 23% of the barrier. Binding energies are less sure in proportion. The denser mesh moved 7 of them by 0.03 eV on average (9% of their size, and 0.06 eV at most), and the larger cells moved 10 by 0.04 eV (10%, and 0.14 eV at most).", "doubts": ["Some of these results are doubtful; see the notes after them."], "host": {"name": "TaC", "structure": "rock salt", "space_group": "Fm-3m (225)", "r²SCAN lattice constants, Å": [4.462, 4.462, 4.462], "r²SCAN bulk modulus, GPa": 336, "supercell": "128 sites, at least 12.62 Å from their images", "formation energy, eV per atom": {"r²SCAN": -0.74, "PBEsol": -0.68, "RPBE": -0.65, "optB86b-vdW": -0.7}, "r²SCAN mean Bader charges, e": {"Ta": 2.01, "C": -2.01}, "r²SCAN chemical potentials, in eV from the pure elements'": {"Ta-rich (where C vacancies cost nothing)": {"Ta": -0.85, "C": -0.63}, "C-rich": {"Ta": -1.48, "C": 0.0}}}, "values": {"migration barrier, eV": {"r²SCAN": 4.4, "PBEsol": 4.14, "RPBE": 4.04, "optB86b-vdW": 4.11, "HSE06": 4.49}, "vacancy's formation energy, eV": {"against pure Ta": {"r²SCAN": 3.47, "PBEsol": 4.18, "RPBE": 3.37, "optB86b-vdW": 3.87}, "Ta-rich (where C vacancies cost nothing)": {"r²SCAN": 2.63, "PBEsol": 3.24, "RPBE": 2.48, "optB86b-vdW": 3.07}, "C-rich": {"r²SCAN": 2.0, "PBEsol": 2.81, "RPBE": 2.07, "optB86b-vdW": 2.48}}, "activation energy with equilibrium vacancies, eV": {"Ta-rich (where C vacancies cost nothing)": {"r²SCAN": 7.13, "PBEsol": 7.49, "RPBE": 6.62, "optB86b-vdW": 7.28}, "C-rich": {"r²SCAN": 6.5, "PBEsol": 7.06, "RPBE": 6.21, "optB86b-vdW": 6.69}}, "binding energy of the lowest pair, eV": {"r²SCAN": -0.11, "PBEsol": -0.11, "RPBE": -0.1, "optB86b-vdW": -0.1}, "activation energy at a fixed concentration of vacancies, eV": {"r²SCAN": 4.51, "PBEsol": 4.25, "RPBE": 4.14, "optB86b-vdW": 4.21}, "r²SCAN binding energy of a pair 5.46 Å apart, eV": -0.11, "the path's highest hop that moves the guest": {"in which": "the guest moves 2.2 Å", "its top over the lowest pair, eV": {"r²SCAN": 0.67, "PBEsol": 0.68, "RPBE": 0.6, "optB86b-vdW": 0.67}}, "directions": "That barrier is for travel in all three dimensions.", "agreement": "r²SCAN, PBEsol, RPBE and optB86b-vdW put the migration barrier from 4.04 to 4.40 eV, a spread of 8% of r²SCAN's value."}, "rates": {"about": "Each is log₁₀ of a rate in s⁻¹, as ν exp(−E/kT) with that functional's energy. ν is 3.2 THz, the frequency in a sine-shaped well of the limiting hop's r²SCAN height, length and mass. That leaves out the entropy and the number of equivalent hops, which can add two or more decades, and an error of 0.1 eV is 0.75 decades at 400 °C.", "one pair's passages over the highest saddle": {"100 °C": {"r²SCAN": -46.9, "PBEsol": -43.5, "RPBE": -42.0, "optB86b-vdW": -43.0}, "400 °C": {"r²SCAN": -20.4, "PBEsol": -18.5, "RPBE": -17.7, "optB86b-vdW": -18.2}, "800 °C": {"r²SCAN": -8.1, "PBEsol": -7.0, "RPBE": -6.5, "optB86b-vdW": -6.8}}}, "the lowest form, in r²SCAN": {"form": "The guest is on a site of Ta, 0.02 Å from its centre. Empty site: Ta (5.5 Å from the guest).", "guest's nearest atoms' distances, Å": {"C": [2.32, 2.34, 2.34, 2.35, 2.35, 2.36]}, "guest's Bader charge, e": 0.49, "guest's Bader volume, Å³": 12.8, "guest's moment, μB": 0.0, "relaxation volume, Å³": 1.5, "atoms around the guest (x y z from it, Å)": "C 0.01 0.01 2.32; C 0.01 -2.34 -0.03; C -2.34 0.01 -0.03; C 2.35 0.01 -0.02; C 0.01 2.35 -0.02; C 0.00 0.00 -2.36; Ta 0.01 -2.19 2.22; Ta -2.20 0.01 2.22; Ta -2.21 -2.21 -0.02; Ta 2.22 -2.21 -0.03; Ta -2.21 2.22 -0.03; Ta -2.20 0.01 -2.25; Ta 0.01 -2.20 -2.25; Ta 2.22 0.02 -2.23; Ta 0.02 2.22 -2.23; Ta 2.23 2.23 -0.07; Ta 0.06 2.22 2.26; Ta 2.22 0.06 2.26"}, "the highest saddle, in r²SCAN": {"on a hop in which": "an atom of Ta moves 3.2 Å and an atom of C moves 1.56 Å", "guest's nearest atoms' distances, Å": {"C": [2.31, 2.4, 2.4, 2.47, 2.79], "Ta": [2.72, 2.89, 2.97, 2.97]}, "guest's Bader charge, e": 0.08, "guest's Bader volume, Å³": 14.9, "guest's moment, μB": 0.0, "relaxation volume, Å³": 4.4, "atoms around the guest (x y z from it, Å)": "C -2.23 0.58 0.00; C 0.12 0.52 2.34; C 0.12 0.52 -2.34; C 2.41 0.54 0.00; Ta -0.99 -2.53 -0.01; C 0.09 2.79 0.00; Ta 2.40 -1.61 -0.01; Ta 0.16 -1.68 2.44; Ta 0.17 -1.67 -2.45; Ta -2.08 0.45 2.13; Ta -2.09 0.45 -2.14; Ta 2.32 0.52 2.22; Ta 2.32 0.51 -2.22; C 0.93 -3.28 0.01; C -2.05 -1.76 2.12; C -2.05 -1.77 -2.13; Ta -2.09 2.76 -0.01; Ta 0.10 2.70 -2.18; Ta 0.11 2.70 2.17"}, "path": {"about": "Energies here are r²SCAN's with the quicker settings, over form A, which is the lowest with the final ones. These hops can be repeated without end, and each round advances the guest by 1.58 Å along [0 1 -1] on average.", "forms": {"A": {"energy, eV": 0.0, "form": "The guest is on a site of Ta, 0.02 Å from its centre. Empty site: Ta (5.5 Å from the guest)."}, "B": {"energy, eV": 0.0, "form": "The guest is on a site of Ta, 0.16 Å from its centre. Empty site: Ta (4.3 Å from the guest)."}, "C": {"energy, eV": 1.61, "form": "The guest lies off the sites, 0.72 Å from the nearest. Empty or shared sites: Ta (0.7 Å from the guest), C (1.5 Å from the guest), Ta (3.7 Å from the guest). An atom of C (3.1 Å from the guest) lies off the sites, 1.36 Å from an atom of C."}, "D": {"energy, eV": 0.18, "form": "The guest is on a site of Ta, 0.48 Å from its centre. Empty site: Ta (2.7 Å from the guest)."}}, "hops": [{"from": "B", "to": "C", "in which": "an atom of C moves 1.65 Å", "top, eV": 2.68}, {"from": "C", "to": "D", "in which": "an atom of Ta moves 3.2 Å and an atom of C moves 1.56 Å", "top, eV": 4.19}, {"from": "D", "to": "D", "in which": "the guest moves 2.2 Å", "top, eV": 0.65}, {"from": "D", "to": "C", "in which": "an atom of Ta moves 3.2 Å and an atom of C moves 1.56 Å", "top, eV": 4.19}, {"from": "C", "to": "B", "in which": "an atom of C moves 1.65 Å", "top, eV": 2.68}]}, "notes_on_the_results": {"doubts": ["With the quicker settings r²SCAN also found a structure 0.11 eV under the lowest pair, in which the defect has come apart or disordered the host. It isn't counted."]}, "run_times": ["r²SCAN relaxation of the perfect supercell, in our DFT code (128 atoms): 65 s on 16 vCPUs (AMD EPYC).", "r²SCAN single points at the full cutoff, on the fine mesh with a search for lower electronic states, and on the coarse mesh, in our DFT code, 3 runs (127 to 128 atoms): 529 to 999 s each on 16 vCPUs (AMD EPYC).", "single points in PBEsol, RPBE, optB86b-vdW, in our DFT code, 3 runs (127 to 128 atoms): 109 to 172 s each on 8 vCPUs (AMD EPYC).", "relaxations of a reference crystal or molecule in each functional, in our DFT code, 8 runs (1 to 8 atoms): 5 to 21 s each on 8 vCPUs (AMD EPYC, Intel Xeon).", "a search for forms and paths with the learned potential PET-OMat-S 1.0, which only proposes structures (127 atoms): 1,949 s on 8 vCPUs (AMD EPYC).", "a stretch of the search for the lowest path, which is many r²SCAN relaxations and elastic bands, in our DFT code, 3 runs (127 atoms): 581 to 3,807 s each on 16 vCPUs (AMD EPYC).", "a search for forms and paths with the learned potential PET-MAD-S 1.6, which only proposes structures (127 atoms): 4,936 s on 8 vCPUs (AMD EPYC).", "a stretch of the search for the lowest path, which is many r²SCAN relaxations and elastic bands, in our DFT code (127 atoms): 605 s on one H100.", "r²SCAN single points at the full cutoff, on the fine mesh with a search for lower electronic states, and on the coarse mesh, in our DFT code, 3 runs (127 atoms): 33 to 38 s each on one H100.", "single points in PBEsol, RPBE, optB86b-vdW, in our DFT code (127 atoms): 19 s on one H100.", "single points in HSE06, in our DFT code (127 atoms): 51 s on one H100.", "a search for single sites' forms with the learned potential PET-OMat-S 1.0, which only proposes structures, 2 runs (127 to 128 atoms): 131 to 352 s each on 4 vCPUs (AMD EPYC, Intel Xeon).", "r²SCAN relaxations of one site, in our DFT code, 2 runs (127 to 128 atoms): 105 to 320 s each on 8 vCPUs (AMD EPYC)."]}